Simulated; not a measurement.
{"formula": "Rb3Ag2HP4O14", "space_group": "P-1", "property": "orbital make-up of the electronic states", "method": {"name": "r²SCAN, with Löwdin's projections of the states", "program": "our DFT code", "known_error": "In our tests on 61 crystals, our DFT code and VASP agreed within 0.05 eV on a centre and 1 point on a share nine times in ten, but another choice of orbitals often changes a share by 10 to 60% of itself, and typically moves a centre by 0.1 eV, or by 0.3 for an early metal's d and 0.7 for a metal's p."}, "notes": ["Our DFT code projects the states on free atoms' orbitals, made orthogonal by Löwdin's method, and our own script averages over energy, so counts and shares are approximate.", "A shell's centre is the mean energy of the middle 80% of its filled states, over all its element's atoms, and its marks are the means around their 10% and 90% points. Its count includes its share of the bonds, so a formally empty shell has one too.", "Energies are from the valence-band top, and states are counted down to −12 eV, or −17 for Rb 4p. A shell may have gaps between its marks, so its centre is a mean and needn't be a level. Weight in a distant band can pull a mark far out, and the centre too.", "The shares of the highest filled and the lowest empty state are means over any states that are degenerate with them. Those within 0.3 eV can differ, since a flatter band nearby can outweigh that state.", "The rest of the states lies in shells that aren't named, such as most elements' outer s, or in no orbital, as between the atoms. Most metals' empty p shells aren't projected on, so their neighbours' counts and shares take in part of that weight.", "These states are calculated without spin–orbit coupling, which would split Rb 4p.", "The remaining notes are on the crystal's structure and ground state.", "r²SCAN can choose the wrong magnetic order, or give one to a crystal that really has none."], "caution": "Some of these results are doubtful; see the notes after them.", "structure": {"cell": {"a": 5.581, "b": 5.837, "c": 13.092, "alpha": 90.86, "beta": 100.39, "gamma": 117.05}, "sites": [["Rb", "1a", 0, 0, 0], ["Rb", "2i", 0.2071, 0.8572, 0.5674], ["Ag", "2i", 0.0113, 0.7352, 0.2742], ["H", "1e", 0.5, 0.5, 0], ["P", "2i", 0.4122, 0.4633, 0.3419], ["P", "2i", 0.437, 0.6882, 0.1474], ["O", "2i", 0.2538, 0.1383, 0.817], ["O", "2i", 0.2724, 0.3863, 0.6215], ["O", "2i", 0.2794, 0.6236, 0.3765], ["O", "2i", 0.2753, 0.8297, 0.1656], ["O", "2i", 0.2912, 0.1928, 0.3715], ["O", "2i", 0.3506, 0.4424, 0.2144], ["O", "2i", 0.3557, 0.5699, 0.0338]], "relaxed_in": "r²SCAN", "starting_structure": "a calculated one from the Open Quantum Materials Database"}, "values": {"filled_shells": {"Rb 4p": {"electrons_per_atom": 6.0, "centre_eV": -8.9, "lower_mark_eV": -9.2, "upper_mark_eV": -8.4}, "Ag 4d": {"electrons_per_atom": 9.4, "centre_eV": -2.81, "lower_mark_eV": -5.1, "upper_mark_eV": -1.0}, "H 1s": {"electrons_per_atom": 0.4, "centre_eV": -8.49, "lower_mark_eV": -10.3, "upper_mark_eV": -5.5}, "P 3p": {"electrons_per_atom": 1.1, "centre_eV": -5.66, "lower_mark_eV": -9.2, "upper_mark_eV": -2.5}, "O 2p": {"electrons_per_atom": 5.0, "centre_eV": -3.34, "lower_mark_eV": -7.2, "upper_mark_eV": -1.0}}, "shares_within_0.3_eV_of_the_valence_band_top_percent": {"O 2p": 56, "Ag 4d": 38, "P 3p": 2, "the rest": 5}, "shares_within_0.3_eV_of_the_conduction_band_bottom_percent": {"Ag 4d": 48, "O 2p": 45, "P 3p": 1, "the rest": 5}, "shares_of_the_highest_filled_state_percent": {"O 2p": 57, "Ag 4d": 37, "P 3p": 1, "the rest": 5}, "shares_of_the_lowest_empty_state_percent": {"Ag 4d": 50, "O 2p": 42, "P 3p": 2, "the rest": 6}}, "ground_state": {"method": "r²SCAN", "program": "our DFT code", "energy_above_hull_meV_per_atom": 2, "magnetic_order": "antiferromagnetic"}, "notes_on_the_results": {"notes": ["What a shell has below the lowest energy that is counted, as in the 2s bands of N, O and F, is left out, so its count can be short. That limit may run through a band here, so the marks and centres of H 1s may depend on it.", "The highest energy at which Rb 4p holds most of the states is −8.65 eV, with no empty range between that and the next filled states.", "The remaining notes are on the crystal's structure and ground state.", "Without a U, the gap in r²SCAN of a compound with moments on an open d shell can be several times too narrow."]}, "run_times": {"this_property": ["Our DFT code, r²SCAN single point with density of states (48 atoms, 45 k-points, 300-point k-mesh for the density of states, spin-polarised): 5.6 min on 16 vCPUs (AMD EPYC)."]}}